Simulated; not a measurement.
{"formula": "Y3RhPd2In2Sn", "space_group": "Amm2", "property": "electric field gradients and quadrupole couplings", "method": {"name": "r²SCAN", "program": "our DFT code", "known_error": "In our tests on 74 crystals, 83 quadrupole couplings of various elements lay typically 10% from the measured ones, and within 25% four times in five, though small ones can be far off."}, "notes": ["The gradients are for atoms at rest. Vzz is the tensor's principal value of largest size. A coupling is the size of eQVzz/h, for the isotope's tabulated quadrupole moment Q (Stone, IAEA, INDC(NDS)-0833, 2021). A site's number counts its element's sites in the structure's order.", "Spin–orbit coupling is left out, which can move the gradients at and beside In and Sn. In our tests it moved some heavy elements' by next to nothing, and Bi's in Bi₂Se₃ by over half.", "The gradient at Pd is what is left of large parts that cancel. In our repeats of gradients over 0.3 × 10²¹ V/m² that passed our other checks, our DFT code's and VASP's sizes differed by over a quarter at 3 of 36 sites of Pd and 12 of 55 of Pt.", "At Y1, Y2, Rh, Pd and Sn, a coarser mesh of k-points may change the gradient by up to a quarter, or by 0.04 × 10²¹ V/m² where it is small."], "caution": "Some of these results are doubtful; see the notes after them.", "structure": {"cell": {"a": 3.797, "b": 13.293, "c": 7.672}, "sites": [["Y", "2a", 0, 0, 0], ["Y", "4d", 0, 0.2014, 0.3955], ["Rh", "2a", 0, 0, 0.5891], ["Pd", "4e", 0.5, 0.1661, 0.0991], ["In", "4e", 0.5, 0.1294, 0.7279], ["Sn", "2b", 0.5, 0, 0.3391]], "relaxed_in": "r²SCAN", "starting_structure": "a calculated one from the Open Quantum Materials Database"}, "values": {"sites": {"Y1": {"Vzz_1e21_V_per_m2": 1.23, "asymmetry": 0.37}, "Y2": {"Vzz_1e21_V_per_m2": 0.62, "asymmetry": 0.7}, "Rh": {"Vzz_1e21_V_per_m2": 6.49, "asymmetry": 0.03}, "Pd": {"Vzz_1e21_V_per_m2": 16.2, "asymmetry": 0.08, "isotope": "105Pd", "quadrupole_coupling_size_MHz": 259, "highest_NQR_line_MHz": 77.7}, "In": {"Vzz_1e21_V_per_m2": -3.72, "asymmetry": 0.87, "Vzz_axis": "at 84° to its shortest bond (to Rh)", "isotope": "115In", "quadrupole_coupling_size_MHz": 69.4, "highest_NQR_line_MHz": 10.8}, "Sn": {"Vzz_1e21_V_per_m2": -5.05, "asymmetry": 0.37}}}, "ground_state": {"method": "r²SCAN", "program": "our DFT code", "energy_above_hull_meV_per_atom": 6, "magnetic_order": "none"}, "notes_on_the_results": {"notes": ["By Löwdin's projections, In's p orbital along the axis of Vzz holds 0.87 electrons, and the two across it 0.76 each on average. These counts move charge from anions to cations, so they compare only between sites with like neighbours, and to about 0.03 electron. In our tests an imbalance of under 0.2 electron followed the gradient poorly.", "Where the asymmetry is near 1, Vzz's sign and axis say little."]}, "run_times": {"this_property": ["Our DFT code, r²SCAN single point with electric field gradients, 2 runs (9 atoms): 26 s (1,040 k-points) and 41 s (2,048 k-points) on 16 vCPUs (AMD EPYC).", "Our DFT code, r²SCAN single point (9 atoms, 480 k-points): 59 s on 4 vCPUs (AMD EPYC).", "Together these used 22 vCPU-minutes."]}}